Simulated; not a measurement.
{"formula": "Ca2SnS4", "space_group": "Pnma", "property": "dielectric response", "method": {"name": "r²SCAN perturbation theory for the field, and r²SCAN+rVV10 finite displacements for the vibrations, at 0 K", "program": "dft", "known_error": "In our tests against measurements, in r²SCAN, electronic permittivities of main-group and closed-shell compounds were typically 4% too high (65 crystals), and static ones under 20 were 4% off (85, mostly measured at room temperature)."}, "notes": ["The indices and the reflectance, at normal incidence, hold well below the gap and above the vibrations, and the polarisability is by Clausius and Mossotti's relation. A single permittivity is a mean over directions, and the single index and the reflectance follow from the mean electronic permittivity. The principal indices are listed lowest first, and the birefringence is their spread.", "Tensors have x along a and y in the plane of a and b, and a Born tensor is that of the atom at its site's listed position, with a row for each direction of the field. An element's sites are numbered in the structure's order.", "The listed frequencies are harmonic, at Γ and transverse, with each degenerate set given once. Stability away from Γ wasn't calculated.", "The values leave out spin–orbit coupling.", "The remaining notes are on the crystal's structure and ground state.", "The gap in r²SCAN+rVV10 is typically 20 to 30% too narrow, by our tests."], "values": {"static_permittivity": 8.04, "electronic_permittivity": 4.4, "ionic_permittivity": 3.64, "refractive_index": 2.1, "principal_refractive_indices": [2.052, 2.054, 2.185], "birefringence": 0.133, "reflectance_below_the_gap": 0.126, "electronic_polarisability_Å3_per_formula_unit": 23.5, "static_permittivity_tensor": [[7.65, 0, 0], [0, 7.96, 0], [0, 0, 8.52]], "electronic_permittivity_tensor": [[4.21, 0, 0], [0, 4.22, 0], [0, 0, 4.78]], "born_charges_e": [{"site": "Ca1", "mean": 2.26, "tensor": [[1.81, -0.65, 0.21], [-0.51, 2.34, -0.39], [-0.13, 0.15, 2.62]]}, {"site": "Ca2", "mean": 2.5, "tensor": [[2.83, 0, 0.12], [0, 2.43, 0], [-0.17, 0, 2.23]]}, {"site": "Sn", "mean": 2.85, "tensor": [[2.49, 0, -0.01], [0, 2.68, 0], [-0.02, 0, 3.39]]}, {"site": "S1", "mean": -1.89, "tensor": [[-2.28, 0, -0.04], [0, -1.52, 0], [0.15, 0, -1.86]]}, {"site": "S2", "mean": -1.93, "tensor": [[-1.51, 0, -0.05], [0, -1.47, 0], [-0.07, 0, -2.8]]}, {"site": "S3", "mean": -1.9, "tensor": [[-1.67, 0.24, 0.02], [0.29, -2.23, 0.02], [-0.05, 0.13, -1.79]]}], "infrared_active_frequencies_cm-1": [55, 64, 75, 99, 103, 104, 106, 109, 125, 127, 145, 169, 183, 198, 201, 213, 214, 219, 228, 232, 235, 238, 240, 243, 246, 249, 266, 268, 338, 350, 353, 354, 374, 377, 377], "permittivity_that_each_adds": [0.01, 0.09, 0.0, 0.05, 0.04, 0.0, 0.01, 0.01, 0.0, 0.0, 0.03, 0.01, 0.07, 0.07, 0.53, 0.23, 0.01, 0.01, 0.04, 0.0, 0.41, 0.44, 0.3, 0.3, 0.1, 0.08, 0.01, 0.23, 0.22, 0.13, 0.02, 0.03, 0.03, 0.0, 0.12], "other_optical_frequencies_cm-1": [41, 55, 60, 67, 72, 75, 75, 90, 93, 107, 124, 132, 140, 141, 148, 155, 171, 173, 173, 174, 175, 178, 188, 204, 207, 213, 216, 219, 225, 230, 231, 232, 238, 241, 242, 255, 269, 336, 336, 338, 343, 344, 350, 355, 380, 382], "highest_polar_longitudinal_frequency_cm-1": 406}, "structure": {"cell": {"a": 13.862, "b": 8.155, "c": 6.542}, "sites": [["Ca", "4a", 0, 0, 0], ["Ca", "4c", 0.2284, 0.25, 0.4908], ["Sn", "4c", 0.4071, 0.25, 0.915], ["S", "4c", 0.0653, 0.25, 0.7393], ["S", "4c", 0.407, 0.25, 0.2766], ["S", "8d", 0.1695, 0.5212, 0.2485]], "relaxed_in": "r²SCAN+rVV10", "starting_structure": "a calculated one from the Materials Project"}, "ground_state": {"method": "r²SCAN+rVV10", "program": "dft", "energy_above_hull_meV_per_atom": 22, "magnetic_order": "none"}, "notes_on_the_results": {"notes": ["Of the 3.64 that the ions add to the mean permittivity, 0.53 comes from the vibration at 201 cm⁻¹ (kinetic energy 57% Ca and 43% S), 0.44 from that at 238 cm⁻¹ (62% S and 30% Ca) and 0.41 from that at 235 cm⁻¹ (62% S and 37% Ca). The polar vibrations' mean frequency, weighted by what each adds and taken over inverse squares, is 196 cm⁻¹.", "The lowest optical vibration's kinetic energy is 42% S, 31% Ca and 27% Sn, and the highest one's 81% S and 19% Sn.", "The structure's symmetry forbids piezoelectricity."]}, "run_times": {"this_property": ["r²SCAN+rVV10 finite-difference Γ-point phonons with their ground state (28 atoms, 24 k-points): 3.5 min on 16 vCPUs (AMD EPYC).", "r²SCAN DFPT permittivity and Born charges with their ground state (28 atoms, 24 k-points, further k-points of its own for the field's response): 71 s on 16 vCPUs (AMD EPYC).", "Together these used 76 vCPU-minutes."]}}